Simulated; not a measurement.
{"formula": "Fr4Ca3Cl10", "space_group": "I4/mmm", "property": "refractive index and optical absorption", "method": {"name": "r²SCAN+rVV10 by independent particles, moved to HSE06's gap, without excitons, local fields, phonons or spin–orbit coupling", "program": "dft", "known_error": "In our tests on 54 crystals with direct gaps over 1.2 eV, it missed the refractive index measured below the gap by 3% on average, while Abbe numbers were about a quarter too high, and absorption near the edge was often only half the measured."}, "notes": ["The onsets rest on HSE06's gap, which is too narrow in such halides, and leave out excitons, which lower a real edge and so take back part of that error. In our tests on five, that gap lay from 1.5 eV under the measured edge of absorption to 0.3 above it.", "The remaining notes are on the crystal's structure and ground state.", "Nearly all the compounds of Fr from which the hull is built are copies of like elements' compounds, so a missing competing phase is likelier than usual.", "The gap of a halide in r²SCAN+rVV10 is typically 25 to 35% too narrow, by our tests."], "caution": "Some of these results are doubtful; see the notes after them.", "values": {"refractive_index_at_long_wavelengths": 1.67, "electronic_permittivity": 2.79, "refractive_index_at_589_nm": 1.69, "birefringence_at_long_wavelengths": 0.003, "birefringence_at_589_nm": 0.003, "abbe_number": 48, "onset_of_direct_absorption_at_1_per_μm_eV": 6.47, "onset_above_band_gap_eV": 0.13, "onset_of_direct_absorption_at_10_per_μm_eV": 7.23, "direct_absorption_at_589_nm_per_μm": 0, "efficiency_of_an_ideal_solar_cell_0.5_μm_thick_by_direct_absorption_percent": 0.0}, "structure": {"cell": {"a": 5.377, "c": 38.909}, "sites": [["Fr", "4e", 0, 0, 0.2983], ["Fr", "4e", 0, 0, 0.4316], ["Ca", "2a", 0, 0, 0], ["Ca", "4e", 0, 0, 0.1393], ["Cl", "4c", 0, 0.5, 0], ["Cl", "4e", 0, 0, 0.0694], ["Cl", "4e", 0, 0, 0.2086], ["Cl", "8g", 0, 0.5, 0.1372]], "relaxed_in": "r²SCAN+rVV10", "starting_structure": "a guess, made by putting other elements into another crystal's structure, with its cell estimated from like compounds, by learned potentials and a fit to DFT's volumes"}, "ground_state": {"method": "r²SCAN+rVV10", "program": "dft", "energy_above_hull_meV_per_atom": 2, "magnetic_order": "none"}, "notes_on_the_results": {"notes": ["Every transition is moved up by 0.75 eV, which makes the least direct gap 6.45 eV, as in HSE06. The band gap in HSE06 is 6.33 eV, and without phonons nothing is absorbed between the two.", "The transition across r²SCAN+rVV10's least direct gap, at Γ, is allowed: its Kane energy 2|p|²/m is 6.19 eV, as a mean over polarisations (6.3 across c and 6.0 along c). That is summed over the 3 transitions within about 0.03 eV of the lowest.", "The polarisations' onsets lie close together: their spread, from where one reaches 1 per μm to where all do, is 0.01 eV.", "Up to 13 eV, the mean ε₂, smoothed by 0.1 eV, has peaks of 3.6 at 8.4 eV, 3.6 at 9.3 eV and 4.4 at 10.1 eV.", "Spin–orbit coupling, which is left out, narrows the least direct gap by 0.11 eV, and may move the onsets by as much."]}, "run_times": {"this_property": ["HSE06 single point with band energies (17 atoms, 9 k-points, bands at 5 k-points): 19 s on 32 vCPUs (Intel Xeon).", "r²SCAN+rVV10 single point with independent-particle optics, 2 runs (17 atoms, 49 k-points): 67 s (1 k-point for the optics, 74 empty bands) and 10 min (120 empty bands, k·p interpolation between the k-points) on 4 vCPUs (Intel Xeon).", "Together these used 55 vCPU-minutes."]}}